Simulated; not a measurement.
{"formula": "TlCuMnCl6", "space_group": "C2", "property": "relaxed structure and formation energy", "method": {"name": "r²SCAN+U+rVV10 (U = 1.7 eV on Mn)", "program": "our DFT code", "known_error": "On oxides and halides with a U in our tests, it missed measured formation enthalpies by 0.03 eV per atom and volumes by 2% on average. Its competing phases and elements may have used any of our builds. Put on one zero, their energies agreed within 0.13 meV per atom in nine of ten, but about one magnetic run in fifty ended in another state."}, "notes": ["A learned potential took the relaxation's first steps, and DFT finished it. No distortion of lower symmetry was looked for, except any that an order of spins or orbitals brings, so the crystal may be unstable against one.", "The values with spin–orbit coupling rest on a further run, with no atom moved and the spins started along c. All the others leave it out. In our tests on six compounds, our DFT code and VASP differed by 0.01 eV per atom on average in the coupling's effect on the formation energy.", "The hull is built from a list of measured and predicted phases of these elements, in the same method. Most of those were relaxed by a learned potential and then loosely by DFT, which in a few left the potential's cell as it was.", "The energies of the metals with a U, and of O₂, F₂ and Cl₂, each have a shift that is fitted to measured formation enthalpies.", "A label such as Cl1 counts that element's sites, in the structure's order.", "The formation energy is relative to hcp Tl, fcc Cu, Mn's fitted energy and Cl₂'s fitted energy.", "Our list of phases has no other structure of this formula, so none was compared.", "r²SCAN binds monovalent Cu in halides too weakly against divalent Cu and the metal, by 0.3 to 0.5 eV for each Cu atom in our tests against measurement. So it makes the real CuCl, CuBr and CuI unstable, and halides with less Cu too stable.", "r²SCAN+U+rVV10 can choose the wrong magnetic order, or give one to a crystal that really has none."], "caution": "Some of these results are doubtful; see the notes after them.", "structure": {"cell": {"a": 6.702, "b": 10.333, "c": 6.837, "beta": 95.01}, "sites": [["Tl", "2a", 0, 0, 0], ["Cu", "2b", 0, 0.6828, 0.5], ["Mn", "2b", 0, 0.3435, 0.5], ["Cl", "4c", 0.1162, 0.5148, 0.7046], ["Cl", "4c", 0.159, 0.198, 0.7118], ["Cl", "4c", 0.1759, 0.8292, 0.6906]], "relaxed_in": "r²SCAN+U+rVV10 (U = 1.7 eV on Mn)", "before_relaxation": {"source": "a calculated one from the Alexandria database", "space_group": "C2", "cell": {"a": 7.059, "b": 10.401, "c": 7.001, "beta": 96.44}, "sites": [["Tl", "2a", 0, 0, 0], ["Cu", "2b", 0, 0.6921, 0.5], ["Mn", "2b", 0, 0.3517, 0.5], ["Cl", "4c", 0.1075, 0.5215, 0.7019], ["Cl", "4c", 0.1471, 0.2106, 0.7092], ["Cl", "4c", 0.1776, 0.837, 0.6827]]}}, "values": {"formation_energy_eV_per_atom": -1.037, "energy_above_hull_meV_per_atom": 80, "band_gap_eV": 0.37, "gap_is_direct": false, "least_direct_gap_eV": 0.5, "density_g_per_cm3": 3.77, "volume_Å3_per_atom": 26.2, "magnetic_order": "ferromagnetic", "kind_of_order_is_decided_in_this_method": true, "net_moment_μB_per_formula_unit": 5.0, "formation_energy_with_spin_orbit_eV_per_atom": -1.016, "band_gap_with_spin_orbit_eV": 0.35, "dimensions_of_bonding": 3, "is_polar": true, "nearest_neighbours_Å": {"Cu–Cl": 2.26, "Mn–Cl": 2.29, "Tl–Cl": 3.07}, "neighbours": {"Tl": "6 Cl (2 at 3.07, 2 at 3.09 and 2 at 3.13 Å) [TlCl₆ octahedron, angles 77 to 110°]", "Cu": "6 Cl (2 at 2.26, 2 at 2.32 and 2 at 2.82 Å) [CuCl₆ octahedron, uneven bonds, angles 82 to 96°]", "Mn": "6 Cl (2 at 2.29, 2 at 2.35 and 2 at 2.63 Å) [MnCl₆ octahedron, uneven bonds, angles 82 to 98°]", "Cl1": "1 Cu at 2.32 Å, 1 Mn at 2.35 Å (Cu–Cl–Mn 97°) and 1 Tl at 3.13 Å", "Cl2": "1 Mn at 2.29 Å, 1 Cu at 2.82 Å and 1 Tl at 3.09 Å", "Cl3": "1 Cu at 2.26 Å, 1 Mn at 2.63 Å (Cu–Cl–Mn 99°) and 1 Tl at 3.07 Å"}, "shortest_distances_of_other_pairs_Å": {"Cu–Mn": 3.51}, "lowest_mixture_of_other_formulas": [{"formula": "CuCl2", "space_group": "C2/m", "share_of_atoms": 0.333, "formation_energy_eV_per_atom": -0.73, "structure_is_from": "the Materials Project"}, {"formula": "TlMnCl3", "space_group": "Pnma", "share_of_atoms": 0.278, "formation_energy_eV_per_atom": -1.48, "structure_is_from": "the Materials Project"}, {"formula": "TlCl3", "space_group": "C2/m", "share_of_atoms": 0.222, "formation_energy_eV_per_atom": -0.855, "structure_is_from": "the Materials Project"}, {"formula": "MnCl2", "space_group": "R-3m", "share_of_atoms": 0.167, "formation_energy_eV_per_atom": -1.635, "structure_is_from": "the Materials Project"}], "energy_above_that_mixture_meV_per_atom": 80}, "notes_on_the_results": {"notes": ["Through its 6 Cl, Tl shares corners with 6 Cu and 6 Mn. Through its 6 Cl, Cu shares edges with 3 Mn, and corners with 6 Tl. Through its 6 Cl, Mn shares edges with 3 Cu, and corners with 6 Tl.", "Occupations of the d shells' natural orbitals, out of 1 for each spin, with U = 1.7 eV on Mn: Mn, majority 1.00 × 3, 0.99, 0.65 and minority 0.23, 0.14, 0.07, 0.05 × 2.", "The electrons with a U may settle in several states, and this is the lowest that a search found in this cell.", "The band gap is indirect, from a point near k = (0.67, 0, −0.15) to a point near k = (0, 0.48, 0). Both edges of the gap belong to the majority spin. The least direct gap within one spin lies at the zone-boundary point k = (0, 1, 0). Here k is in the reciprocal axes of the conventional cell.", "Spin–orbit coupling changes the gap by at most a third, and on average narrows the direct gaps by under a third of the least one, so the bands are taken not to be inverted by it.", "The crystal has moments on Cu, which has no U, and in our tests on such compounds the gap in r²SCAN+U+rVV10 was typically a third of HSE06's."]}, "run_times": {"relaxation_and_ground_state": ["The learned potential PET-OMat, first guess at the structure, which DFT may not use (9 atoms): 9 s on 4 vCPUs (AMD EPYC).", "Our DFT code, r²SCAN+U+rVV10 single point, 7 runs (9 atoms, spin-polarised): from 19 s (60 k-points, light settings) to 29 s (4×4×4 k-mesh, light settings) on 4 vCPUs (Intel Xeon), summing to 2.8 min.", "Our DFT code, r²SCAN+U+rVV10 single point, 13 runs (spin-polarised): from 5 s (18 atoms, 32 k-points, light settings) to 44 s (9 atoms, 192 k-points) on 16 vCPUs, summing to 3.9 min.", "Our DFT code, r²SCAN+U+rVV10 search for the lowest filling of the orbitals, 2 runs (9 atoms, 12 k-points, spin-polarised, light settings): 22 to 38 s each on 4 vCPUs (Intel Xeon).", "Our DFT code, r²SCAN+U+rVV10 relaxation, 5 runs (spin-polarised): from 23 s (9 atoms, 180 k-points, 2 steps) to 93 s (18 atoms, 96 k-points, 6 steps) on 16 vCPUs, summing to 3.6 min.", "Our DFT code, r²SCAN+U+rVV10 single point with band energies, 3 runs (9 atoms, spin-polarised): from 9 s (60 k-points, bands at 16 k-points) to 41 s (192 k-points, bands at 151 k-points) on 16 vCPUs (Intel Xeon), summing to 78 s.", "Our DFT code, r²SCAN+U+rVV10+SOC single point with band energies, 2 runs (9 atoms, 60 k-points): 29 s (bands at 16 k-points) and 43 s (with a search for the band edges over many further k-points) on 16 vCPUs (Intel Xeon).", "Together these used 2.9 vCPU-hours."]}}